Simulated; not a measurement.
{"formula": "K2Pd3S4", "space_group": "Fddd", "property": "Bader charges", "method": {"name": "r²SCAN, with Bader's analysis of the density", "program": "our DFT code", "known_error": "In our tests on over 100 crystals, our DFT code's and VASP's mean charges of an element differed by 0.01 e in the median, and by about 0.3 e at most, in perchlorates, where our DFT code's match a calculation with all the electrons."}, "notes": ["A Bader charge is not an oxidation state: in a salt it's usually smaller, and in an alloy it also counts how the atoms share the space.", "Our own script averages the atoms' charges, and gives any maximum of the density on a bond between two like atoms of a non-metal or metalloid to those atoms.", "The remaining notes are on the crystal's structure and ground state.", "The gap in r²SCAN is typically 20 to 30% too narrow, by our tests."], "values": {"mean_charges_e": {"K": 0.84, "Pd": 0.25, "S": -0.61}, "mean_basin_volumes_Å3": {"K": 22.3, "Pd": 19.6, "S": 27.1}}, "structure": {"origin_choice": 2, "cell": {"a": 6.12, "b": 10.704, "c": 25.839}, "sites": [["K", "16g", 0.125, 0.125, 0.5467], ["Pd", "8a", 0.125, 0.125, 0.125], ["Pd", "16g", 0.125, 0.125, 0.3742], ["S", "32h", 0.1192, 0.2912, 0.0651]], "relaxed_in": "r²SCAN", "starting_structure": "a calculated one from the Materials Project"}, "ground_state": {"method": "r²SCAN", "program": "our DFT code", "energy_above_hull_meV_per_atom": 0, "magnetic_order": "none"}, "run_times": {"this_property": ["Our DFT code, r²SCAN single point with Bader charges (18 atoms, 96 k-points): 33 s on 4 vCPUs (AMD EPYC)."]}}